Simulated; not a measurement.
{"material": "amorphous Zr₀.₆Hf₀.₄O₂ on GaN", "family": "amorphous insulators on GaN and silicon carbide", "design": {"channel": "GaN", "host": "Zr", "guest": "Hf", "share": 0.4, "nitrogen": 0}, "what": "one cell of amorphous Zr₀.₆Hf₀.₄O₂", "formula": "Hf13Zr20O66", "method": "Quenched from the melt with the learned potential PET-MAD, which also gave the vibrations, and relaxed with its cell in r²SCAN (our DFT code). The gap with vibrations is from one snapshot, so its difference from the gap at rest is noisy. A gap is at Γ. It passes over one filled level for every 20 anions, and up to as many empty ones that are spread over fewer than ten atoms. The optical permittivity is from r²SCAN in VASP.", "check_against_measurements": {"summary": "Barriers for holes were compared with 18 photoemission values from three groups, mostly of simple oxides on GaN. A change of insulator within one group's values was 0.63 eV off, against 1.03 eV for predicting no change, but among the metal oxides alone it was hardly better than predicting no change. Barriers for electrons failed the same check (1.6 eV off, no better than no change), and oxynitrides, the interface's own dipole and the other properties are unchecked.", "properties": {"barrier for holes": {"bar": "missed, with an error in a change of 0.63 eV, where 0.5 was allowed and predicting no change gives 1.03", "least_change_taken_as_resolved": "0.65 eV"}}, "failed": {"barrier for electrons": "an error in a change of 1.63 eV, against a bar of 0.50 and 1.60 for predicting no change"}}, "known_limit": "Against 12 measured cases on GaN and SiC, ten of this method's conduction edges were within about 0.8 eV, as often high as low. MgO's was about 3 eV too low, and that of an oxide of Al and Ti 1.5 eV too high. So a change in the barrier for electrons between insulators was no better than predicting none.", "caveats": ["By our own rule, a cell is partly crystallised if its cations' strongest Bragg peak is over half a perfect crystal's. Glassy ones have 0.15 to 0.4 of it, and some lie between.", "The hybrid's gaps of these glasses can miss those of real films by about 2 eV either way. Silica's is 9.9 eV against a measured 8.9 (Afanas'ev and Stesmans, 2000), and MgO's barriers on GaN are 2.3 eV for holes and 0.1 for electrons, against a measured 1.2 and 2.8 (Supardan and colleagues, 2019)."], "quench_ps": 14.1, "partly_crystallised": false, "density_g_cm3": 6.916, "optical_permittivity_zz": 4.466, "gap_ev": {"r2scan": 4.191, "hse06": 5.279, "dielectric_dependent_pbe0": 5.797, "dielectric_dependent_pbe0_with_vibrations": 5.597}, "cations": {"Hf": {"anions_around": 6.462, "median_bond_angstrom": 2.12}, "Zr": {"anions_around": 6.45, "median_bond_angstrom": 2.124}}, "largest_force_left_ev_angstrom": 0.02, "structure_from_learned_potential": {"lattice_angstrom": [[10.77, 0.0, 0.0], [0.0, 10.77, 0.0], [0.0, 0.0, 10.77]], "sites_fractional": [["O", 0.2496, 0.3451, 0.4935], ["Zr", 0.8268, 0.5769, 0.7487], ["O", 0.866, 0.3544, 0.0983], ["O", 0.1378, 0.2908, 0.1671], ["Zr", 0.5187, 0.2356, 0.2744], ["Zr", 0.0373, 0.7822, 0.8169], ["O", 0.0426, 0.31, 0.3955], ["Zr", 0.0508, 0.8912, 0.1127], ["O", 0.4634, 0.2016, 0.9464], ["O", 0.5984, 0.6797, 0.3457], ["Hf", 0.2284, 0.2569, 0.3307], ["O", 0.1208, 0.0662, 0.0779], ["O", 0.8735, 0.1185, 0.0338], ["O", 0.4731, 0.6875, 0.1184], ["O", 0.1483, 0.8399, 0.266], ["Hf", 0.897, 0.8082, 0.5408], ["Hf", 0.5778, 0.0938, 0.8415], ["Zr", 0.024, 0.237, 0.0168], ["O", 0.5887, 0.9429, 0.5668], ["Zr", 0.5743, 0.5915, 0.966], ["O", 0.6217, 0.4257, 0.5948], ["O", 0.6143, 0.0782, 0.3254], ["O", 0.4926, 0.7673, 0.8902], ["Hf", 0.4357, 0.0689, 0.5843], ["O", 0.9432, 0.8936, 0.9472], ["O", 0.4571, 0.9674, 0.7625], ["O", 0.0101, 0.1604, 0.8406], ["O", 0.3991, 0.5534, 0.45], ["O", 0.9414, 0.7072, 0.3896], ["O", 0.1648, 0.3612, 0.7351], ["O", 0.7652, 0.4936, 0.9368], ["O", 0.9588, 0.7109, 0.1406], ["Hf", 0.1788, 0.1622, 0.7357], ["O", 0.0593, 0.4434, 0.9923], ["O", 0.1633, 0.8023, 0.974], ["O", 0.3329, 0.4985, 0.973], ["O", 0.6534, 0.2274, 0.1447], ["O", 0.2499, 0.0283, 0.5983], ["O", 0.6533, 0.8849, 0.2145], ["Zr", 0.2111, 0.4617, 0.1107], ["Zr", 0.3633, 0.3667, 0.8431], ["Hf", 0.1155, 0.6563, 0.3373], ["Hf", 0.9015, 0.3762, 0.2897], ["O", 0.8203, 0.1417, 0.5644], ["O", 0.7051, 0.7118, 0.0591], ["O", 0.562, 0.4098, 0.36], ["Zr", 0.0728, 0.3903, 0.582], ["O", 0.3568, 0.3828, 0.2345], ["Zr", 0.5765, 0.8899, 0.3925], ["Zr", 0.5882, 0.8108, 0.715], ["O", 0.9448, 0.9116, 0.7122], ["O", 0.128, 0.5514, 0.5022], ["O", 0.8857, 0.4075, 0.693], ["O", 0.3979, 0.9546, 0.4187], ["O", 0.4335, 0.2097, 0.448], ["O", 0.146, 0.0951, 0.3525], ["O", 0.5826, 0.1736, 0.6674], ["Zr", 0.2975, 0.6425, 0.5974], ["Hf", 0.5602, 0.8487, 0.0592], ["O", 0.3601, 0.2219, 0.7002], ["O", 0.0403, 0.5044, 0.2313], ["O", 0.6471, 0.0136, 0.0122], ["Hf", 0.4581, 0.5556, 0.2559], ["O", 0.4498, 0.7411, 0.62], ["O", 0.2194, 0.7566, 0.4704], ["O", 0.8185, 0.3923, 0.4574], ["O", 0.94, 0.6413, 0.8898], ["Hf", 0.2086, 0.937, 0.4296], ["Zr", 0.7416, 0.2818, 0.6437], ["O", 0.2173, 0.7495, 0.7432], ["O", 0.7967, 0.5458, 0.2656], ["O", 0.0154, 0.9421, 0.4781], ["O", 0.2251, 0.254, 0.9362], ["O", 0.3614, 0.1495, 0.2111], ["Zr", 0.6933, 0.5344, 0.4463], ["O", 0.8862, 0.9258, 0.2062], ["Zr", 0.868, 0.0313, 0.8535], ["O", 0.7644, 0.8573, 0.4179], ["Zr", 0.3155, 0.8558, 0.8719], ["O", 0.7479, 0.6669, 0.5799], ["O", 0.55, 0.4175, 0.8727], ["O", 0.5767, 0.4653, 0.1105], ["O", 0.2369, 0.0216, 0.8571], ["O", 0.3926, 0.9399, 0.0351], ["Zr", 0.3032, 0.1098, 0.0361], ["Hf", 0.8002, 0.7505, 0.2461], ["Zr", 0.4329, 0.3875, 0.5346], ["Hf", 0.6778, 0.3369, 0.9966], ["O", 0.9685, 0.6776, 0.6645], ["Hf", 0.7538, 0.0624, 0.1794], ["O", 0.7046, 0.953, 0.7889], ["O", 0.3715, 0.4856, 0.6881], ["O", 0.6658, 0.6579, 0.7995], ["O", 0.8647, 0.1808, 0.2916], ["O", 0.2662, 0.6006, 0.2288], ["Zr", 0.9651, 0.1228, 0.4472], ["O", 0.059, 0.1941, 0.5957], ["Zr", 0.9141, 0.5466, 0.0544], ["O", 0.7336, 0.217, 0.846]]}, "structure_after_r2scan": {"lattice_angstrom": [[10.567, 0.182, 0.03], [0.182, 10.656, -0.17], [0.03, -0.17, 11.096]], "sites_fractional": [["O", 0.2405, 0.3185, 0.4965], ["Zr", 0.8321, 0.578, 0.7432], ["O", 0.8554, 0.3763, 0.1066], ["O", 0.1098, 0.3009, 0.1814], ["Zr", 0.5153, 0.2421, 0.2845], ["Zr", 0.0455, 0.7825, 0.8215], ["O", 0.0153, 0.3241, 0.4098], ["Zr", 0.0707, 0.891, 0.116], ["O", 0.4507, 0.189, 0.9393], ["O", 0.5545, 0.6822, 0.3474], ["Hf", 0.2134, 0.2615, 0.3248], ["O", 0.1226, 0.0717, 0.0799], ["O", 0.8601, 0.1492, 0.037], ["O", 0.4881, 0.6885, 0.0998], ["O", 0.156, 0.8362, 0.2741], ["Hf", 0.902, 0.8161, 0.5539], ["Hf", 0.5713, 0.0758, 0.8422], ["Zr", 0.0206, 0.2531, 0.0228], ["O", 0.5818, 0.9253, 0.5557], ["Zr", 0.5602, 0.5726, 0.9352], ["O", 0.6055, 0.4011, 0.5927], ["O", 0.6139, 0.0656, 0.3074], ["O", 0.4991, 0.76, 0.8752], ["Hf", 0.4354, 0.0546, 0.5827], ["O", 0.9522, 0.8992, 0.9578], ["O", 0.4558, 0.9541, 0.7505], ["O", 0.0077, 0.1597, 0.8519], ["O", 0.4093, 0.5112, 0.4798], ["O", 0.9661, 0.717, 0.4032], ["O", 0.15, 0.3456, 0.7447], ["O", 0.7791, 0.4659, 0.906], ["O", 0.9727, 0.7239, 0.1268], ["Hf", 0.1615, 0.1506, 0.7295], ["O", 0.0502, 0.4571, 0.0071], ["O", 0.1773, 0.8053, 0.9739], ["O", 0.3443, 0.5015, 0.9851], ["O", 0.6302, 0.2218, 0.1378], ["O", 0.2455, 0.0214, 0.5992], ["O", 0.6776, 0.8595, 0.2022], ["Zr", 0.2038, 0.4639, 0.1147], ["Zr", 0.3543, 0.3566, 0.8606], ["Hf", 0.1436, 0.6507, 0.3547], ["Hf", 0.8866, 0.4125, 0.2953], ["O", 0.7982, 0.1635, 0.5488], ["O", 0.7131, 0.6912, 0.9976], ["O", 0.5787, 0.4211, 0.3291], ["Zr", 0.0697, 0.3885, 0.5877], ["O", 0.3549, 0.3793, 0.2342], ["Zr", 0.5781, 0.8876, 0.3768], ["Zr", 0.5982, 0.7949, 0.7033], ["O", 0.9571, 0.9192, 0.7237], ["O", 0.1505, 0.5461, 0.5142], ["O", 0.8791, 0.4093, 0.6673], ["O", 0.3951, 0.9584, 0.4142], ["O", 0.4615, 0.203, 0.4608], ["O", 0.1369, 0.1008, 0.3544], ["O", 0.5746, 0.1575, 0.6791], ["Zr", 0.3059, 0.6353, 0.6045], ["Hf", 0.591, 0.8314, 0.0438], ["O", 0.3484, 0.2159, 0.7031], ["O", 0.0541, 0.5136, 0.2598], ["O", 0.6768, 0.0024, 0.0016], ["Hf", 0.4742, 0.5532, 0.224], ["O", 0.4823, 0.6986, 0.5967], ["O", 0.2352, 0.761, 0.4836], ["O", 0.7923, 0.4885, 0.4343], ["O", 0.9404, 0.6462, 0.8812], ["Hf", 0.2026, 0.9394, 0.4309], ["Zr", 0.7263, 0.2756, 0.6683], ["O", 0.2311, 0.7517, 0.7469], ["O", 0.8059, 0.5879, 0.2188], ["O", 0.0078, 0.9549, 0.484], ["O", 0.2255, 0.2793, 0.9802], ["O", 0.3529, 0.1492, 0.2198], ["Zr", 0.6166, 0.5528, 0.4775], ["O", 0.9077, 0.9506, 0.2174], ["Zr", 0.8629, 0.0287, 0.8693], ["O", 0.768, 0.8559, 0.4196], ["Zr", 0.3259, 0.8615, 0.8729], ["O", 0.7479, 0.7038, 0.6018], ["O", 0.5486, 0.3889, 0.8675], ["O", 0.5918, 0.4666, 0.0882], ["O", 0.2416, 0.0326, 0.8625], ["O", 0.4192, 0.9466, 0.0224], ["Zr", 0.3081, 0.1105, 0.0435], ["Hf", 0.8462, 0.7662, 0.2654], ["Zr", 0.4124, 0.3541, 0.5761], ["Hf", 0.697, 0.3232, 0.0015], ["O", 0.9801, 0.6808, 0.6638], ["Hf", 0.7563, 0.0683, 0.1772], ["O", 0.7092, 0.9356, 0.7831], ["O", 0.3551, 0.4819, 0.7155], ["O", 0.6466, 0.6129, 0.7714], ["O", 0.8438, 0.2059, 0.2921], ["O", 0.281, 0.6052, 0.2263], ["Zr", 0.9491, 0.1356, 0.4376], ["O", 0.043, 0.1927, 0.5942], ["Zr", 0.8798, 0.5677, 0.0435], ["O", 0.7297, 0.1968, 0.8459]]}, "run_times": ["r²SCAN and HSE06 on the channel's crystal in our DFT code (4 atoms): 11 s on 16 vCPUs (Intel Xeon).", "melt, quench and vibrations of the glass with PET-MAD, 6 runs (99 atoms): 1,718 to 1,877 s each on 4 vCPUs (AMD EPYC).", "r²SCAN relaxation of the glass in our DFT code, 6 runs (99 atoms): 141 to 843 s each on 16 vCPUs (AMD EPYC, Intel Xeon).", "levels of the glass in our DFT code, once with HSE06 and twice with dielectric-dependent PBE0, 6 runs (99 atoms): 269 to 452 s each on 16 vCPUs (AMD EPYC).", "melt and quench of the insulator on the channel with PET-MAD, 10 runs (282 atoms): 961 to 1,487 s each on 16 vCPUs (AMD EPYC).", "r²SCAN relaxation of the stack in our DFT code, 10 runs (372 atoms): 324 to 933 s each on 16 vCPUs (Intel Xeon)."]}